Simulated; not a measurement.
{"material": "amorphous SiO₂/largely crystalline HfO₂ with an oxide layer of 50% Ga and 50% Ti", "family": "dipole layers between amorphous silica and largely crystalline hafnia", "design": {"dopant": "Ga", "codopant": "Ti", "share": 50}, "added_cations_1e14_per_cm2": {"Ga": 3.63, "Ti": 3.63}, "method": "Learned potentials made this structure. NEP89 quenched the two films, and PET-MAD relaxed them, and then, with every mass set to 25 u, melted the middle of the stack at 5000 K, held it at 3200 K for 4.5 ps, cooled it to 1400 K in 9 ps and then to 100 K, and relaxed it. r²SCAN at 500 eV (PAW, Γ point, dipole correction) then relaxed it for up to 12 steps, towards 0.12 eV/Å. Atoms tagged 0 stayed where the potentials put them, and those tagged 2 moved as one body. The undoped stacks' and crystalline oxides' values were calculated beforehand in the DFT code, with the same PAW files. A threshold shift is the vacuum step of a blank, which is the same stack with a layer of HfO₂, less this stack's.", "check_against_measurements": "This method missed its check: for six elements, differences between mean shifts were 0.32 V off, where 0.25 was allowed and predicting no change gives 0.44. That supports a large change's direction, and not its size. The other quantities are unchecked. No measured shift was compared for Ga. Measured with Ti alone, in other stacks: about +0.25 V for 1 nm of its oxide (Maeng et al., Applied Physics Letters 96, 082905, 2010).", "limits": "There is no silicon channel, gate metal or fixed charge, and the layer was put at the interface by hand. The potentials have no explicit long-range electrostatics. PET-MAD's energies favour large dipoles more than r²SCAN's do, so it probably exaggerates differences between layers. The slab's free faces can set its gap. The melt's height is fixed by an assumed volume for each oxide, which the added thickness mostly repeats.", "note": "This is one small glass. Its step scatters from glass to glass by 0.6 to 1.2 V, depending on the layer, so only the mean of many is a prediction. A state's shares are as the DFT code divides it among the atoms, and another division would give other shares.", "zero_of_the_shifts": "The blank only adds HfO₂ to HfO₂, which should shift nothing, yet its vacuum step lies 0.26 ± 0.05 V from that of the stack with no layer, for an unknown cause. So the zero of these shifts is unsure by about that much, and those from the blank were mostly more negative than the measured ones.", "threshold_shift_of_all_cells_V": {"mean": 0.102, "standard_error": 0.063, "cells": 127, "mean_from_the_stack_with_no_layer": 0.364}, "r2SCAN": {"vacuum_step_hafnia_less_silica_eV": -1.653, "slab_gap_eV": 3.104, "highest_filled_state_shares": {"Si": 0.0, "O": 0.95, "Hf": 0.04, "Ti": 0.0, "Ga": 0.0}, "lowest_empty_state_shares": {"Si": 0.0, "O": 0.2, "Hf": 0.03, "Ti": 0.76, "Ga": 0.01}, "threshold_shift_V": -0.439, "largest_force_left_eV_per_angstrom": 0.073, "dopants": {"Ga": {"effective_coordination_number": 3.99, "oxygen_bond_angstrom": 1.854, "share_of_its_oxygens_on_Si": 0.31, "share_of_its_oxygens_on_Hf": 0.62}, "Ti": {"effective_coordination_number": 4.52, "oxygen_bond_angstrom": 1.875, "share_of_its_oxygens_on_Si": 0.24, "share_of_its_oxygens_on_Hf": 0.59}}, "Si_O_Si_bridges": 43, "oxygens_on_one_Si": 10, "O_O_bonds": 0}, "structure_from_the_learned_potentials": {"cell_angstrom": [10.5, 10.5, 29.0], "elements": "Si O Si Si Si O O O O Si O O Si O O O O O Si O O Si O O Si Si O Si O Si O O O O Si O O Si O Si O O O Si Si O Si Si Si O Si O O O Si O O O O O O O O Si O O O O O Si O O O Hf Hf Hf Hf Hf Hf O Hf O Hf O O O O O Hf Hf O O O O Hf O O O Hf O O O O O Hf O O O O Hf Hf Hf Hf O O O O O O O O Hf O Hf O O O Hf O O O O Hf O O O O Hf O Hf O O Hf O O Ti O Ti O Ti O Ga O O O O O O Ga O O O Ga O Ti Ga", "tags": "1111011000111011111000110010011000100100011110010011110001100100001101111212212111112121222112222111121212112122121122111121122111221122222212221111111111111111111111", "positions_angstrom": [[9.153, 7.782, 12.384], [7.99, 10.182, 11.508], [6.147, 7.722, 13.264], [2.132, 7.011, 9.561], [8.864, 7.868, 6.497], [9.815, 1.304, 12.449], [1.233, 5.683, 9.874], [5.533, 2.681, 6.834], [7.373, 4.471, 6.194], [2.384, 2.802, 9.05], [9.908, 9.044, 13.083], [9.411, 4.339, 10.406], [5.075, 5.061, 12.011], [10.433, 10.126, 8.725], [3.544, 9.741, 10.306], [8.96, 1.426, 9.878], [9.001, 7.815, 10.742], [3.395, 1.801, 9.852], [7.882, 7.541, 9.573], [9.747, 3.645, 5.545], [7.304, 3.575, 8.638], [9.928, 2.061, 5.925], [5.433, 6.577, 12.4], [7.033, 10.172, 15.546], [4.35, 5.27, 8.954], [6.373, 3.944, 7.344], [1.999, 7.851, 10.927], [0.784, 9.171, 7.713], [3.167, 4.187, 8.835], [0.15, 5.206, 13.364], [0.827, 4.302, 12.17], [6.188, 0.344, 5.815], [8.029, 0.079, 7.661], [1.421, 7.861, 8.398], [0.526, 4.403, 10.583], [2.064, 2.247, 7.586], [4.922, 0.519, 8.168], [6.54, 2.605, 12.976], [10.311, 8.581, 6.576], [8.949, 4.845, 6.327], [3.718, 6.763, 9.033], [10.104, 6.529, 12.667], [5.883, 9.14, 12.515], [8.435, 4.641, 9.164], [4.355, 0.514, 9.693], [1.906, 10.106, 7.03], [2.13, 1.106, 6.453], [8.595, 1.177, 11.409], [5.07, 1.144, 6.668], [5.334, 5.141, 7.685], [6.504, 9.675, 11.128], [7.495, 2.437, 14.32], [5.719, 0.462, 10.561], [7.583, 5.954, 9.595], [7.746, 10.481, 6.055], [3.649, 1.097, 5.869], [9.071, 6.394, 5.822], [5.052, 4.934, 10.396], [6.218, 4.155, 12.722], [9.815, 1.931, 7.554], [0.899, 1.515, 5.454], [5.64, 2.014, 16.128], [9.45, 4.824, 7.884], [9.256, 0.728, 8.493], [8.181, 7.773, 7.982], [7.981, 8.925, 5.615], [1.706, 10.332, 12.127], [7.453, 2.244, 11.723], [8.751, 1.072, 5.338], [2.693, 9.155, 11.582], [6.628, 8.483, 10.015], [1.073, 3.04, 9.916], [7.226, 8.844, 17.799], [7.08, 9.167, 23.233], [5.624, 5.812, 16.665], [8.83, 6.582, 22.134], [5.327, 1.331, 22.132], [2.917, 4.199, 17.707], [5.328, 6.58, 22.135], [2.949, 2.147, 14.9], [5.527, 2.278, 18.182], [10.467, 8.953, 18.027], [1.533, 1.61, 16.521], [1.836, 4.074, 19.286], [1.826, 10.462, 23.603], [8.837, 1.178, 19.948], [0.083, 5.174, 21.655], [6.935, 5.198, 15.43], [0.079, 9.169, 23.234], [1.828, 6.581, 22.139], [0.075, 10.423, 21.65], [1.765, 0.686, 19.978], [0.715, 0.599, 15.023], [3.576, 10.418, 21.648], [0.079, 3.917, 23.236], [7.08, 2.444, 21.844], [1.826, 2.767, 23.659], [1.862, 6.785, 20.054], [3.875, 7.344, 19.412], [8.61, 2.79, 16.56], [5.414, 6.242, 19.994], [8.83, 8.018, 23.661], [7.297, 1.114, 17.932], [5.328, 10.459, 23.604], [6.853, 10.062, 19.464], [0.08, 7.7, 21.844], [7.26, 6.122, 17.98], [5.261, 1.669, 13.222], [8.826, 10.46, 23.608], [3.614, 0.066, 19.458], [8.83, 1.332, 22.133], [3.579, 9.167, 23.232], [8.75, 7.595, 18.427], [1.828, 8.021, 23.662], [5.334, 1.24, 19.97], [5.067, 9.021, 19.921], [7.08, 10.417, 21.648], [3.578, 7.693, 21.846], [3.404, 8.592, 12.895], [3.325, 1.927, 17.91], [2.729, 8.954, 18.577], [1.52, 7.728, 17.425], [0.078, 2.451, 21.841], [2.817, 4.154, 14.383], [7.097, 3.409, 19.056], [7.079, 7.694, 21.845], [8.825, 5.209, 23.605], [0.371, 5.326, 19.58], [10.454, 6.417, 17.853], [8.823, 6.298, 20.009], [5.328, 2.767, 23.658], [3.575, 5.166, 21.652], [10.408, 10.434, 19.462], [4.968, 4.235, 17.946], [7.076, 5.168, 21.65], [3.578, 2.444, 21.844], [5.326, 5.208, 23.608], [3.577, 3.916, 23.235], [8.83, 2.768, 23.661], [1.826, 1.333, 22.13], [8.666, 9.095, 19.813], [5.329, 8.018, 23.659], [7.079, 3.915, 23.233], [1.828, 5.21, 23.615], [1.371, 5.464, 14.378], [5.696, 9.222, 16.641], [5.123, 10.446, 17.875], [0.337, 0.066, 13.284], [7.758, 7.526, 13.202], [8.779, 2.499, 18.478], [1.514, 3.547, 16.411], [4.497, 1.208, 14.775], [3.694, 4.587, 12.698], [9.538, 4.342, 14.078], [3.939, 4.943, 15.742], [2.918, 6.24, 17.875], [2.137, 8.081, 15.655], [4.24, 10.032, 15.454], [8.23, 4.01, 15.176], [5.435, 7.732, 14.786], [4.952, 7.663, 17.349], [9.651, 3.83, 19.106], [7.046, 5.223, 19.654], [0.03, 1.298, 17.911], [7.353, 1.35, 15.941], [3.57, 8.488, 14.645]]}, "structure_after_r2SCAN": {"cell_angstrom": [10.5, 10.5, 29.0], "elements": "Si O Si Si Si O O O O Si O O Si O O O O O Si O O Si O O Si Si O Si O Si O O O O Si O O Si O Si O O O Si Si O Si Si Si O Si O O O Si O O O O O O O O Si O O O O O Si O O O Hf Hf Hf Hf Hf Hf O Hf O Hf O O O O O Hf Hf O O O O Hf O O O Hf O O O O O Hf O O O O Hf Hf Hf Hf O O O O O O O O Hf O Hf O O O Hf O O O O Hf O O O O Hf O Hf O O Hf O O Ti O Ti O Ti O Ga O O O O O O Ga O O O Ga O Ti Ga", "tags": "1111011000111011111000110010011000100100011110010011110001100100001101111212212111112121222112222111121212112122121122111121122111221122222212221111111111111111111111", "positions_angstrom": [[9.168, 7.894, 12.331], [7.982, 10.253, 11.527], [6.174, 7.77, 13.208], [2.135, 7.015, 9.552], [8.864, 7.868, 6.497], [9.851, 1.369, 12.429], [1.233, 5.691, 9.848], [5.533, 2.681, 6.834], [7.373, 4.471, 6.194], [2.384, 2.802, 9.05], [9.897, 9.136, 13.093], [9.424, 4.339, 10.406], [5.147, 5.138, 11.937], [10.433, 10.126, 8.725], [3.524, 9.746, 10.252], [8.992, 1.438, 9.868], [9.014, 7.939, 10.694], [3.392, 1.81, 9.857], [7.881, 7.575, 9.566], [9.747, 3.645, 5.545], [7.304, 3.575, 8.638], [9.928, 2.061, 5.925], [5.447, 6.668, 12.307], [7.106, 10.445, 15.445], [4.35, 5.27, 8.954], [6.373, 3.944, 7.344], [1.987, 7.859, 10.916], [0.784, 9.171, 7.713], [3.167, 4.187, 8.835], [0.264, 5.414, 13.305], [0.872, 4.394, 12.165], [6.188, 0.344, 5.815], [8.029, 0.079, 7.661], [1.421, 7.861, 8.398], [0.538, 4.421, 10.576], [2.064, 2.247, 7.586], [4.922, 0.519, 8.168], [6.638, 2.759, 12.893], [10.311, 8.581, 6.576], [8.949, 4.845, 6.327], [3.718, 6.763, 9.033], [10.13, 6.642, 12.536], [5.908, 9.21, 12.523], [8.439, 4.648, 9.168], [4.347, 0.528, 9.681], [1.906, 10.106, 7.03], [2.13, 1.106, 6.453], [8.625, 1.226, 11.396], [5.07, 1.144, 6.668], [5.334, 5.141, 7.685], [6.508, 9.73, 11.121], [7.621, 2.655, 14.215], [5.695, 0.5, 10.571], [7.617, 5.978, 9.627], [7.746, 10.481, 6.055], [3.649, 1.097, 5.869], [9.071, 6.394, 5.822], [5.124, 4.946, 10.342], [6.346, 4.312, 12.636], [9.815, 1.931, 7.554], [0.899, 1.515, 5.454], [5.704, 2.295, 15.987], [9.45, 4.824, 7.884], [9.256, 0.728, 8.493], [8.181, 7.773, 7.982], [7.981, 8.925, 5.615], [1.727, 10.348, 12.121], [7.515, 2.338, 11.64], [8.751, 1.072, 5.338], [2.694, 9.168, 11.54], [6.63, 8.523, 10.021], [1.088, 3.047, 9.94], [7.271, 9.175, 17.689], [7.138, 9.518, 23.082], [5.667, 6.131, 16.461], [8.888, 6.934, 21.983], [5.386, 1.682, 21.98], [2.968, 4.529, 17.548], [5.386, 6.932, 21.984], [2.989, 2.323, 14.796], [5.581, 2.621, 18.032], [10.512, 9.284, 17.916], [1.575, 1.901, 16.405], [1.88, 4.416, 19.122], [1.885, 10.813, 23.451], [8.896, 1.518, 19.822], [0.141, 5.525, 21.504], [6.966, 5.396, 15.288], [0.137, 9.521, 23.083], [1.886, 6.932, 21.987], [0.134, 10.775, 21.499], [1.814, 1.036, 19.831], [0.738, 0.79, 14.977], [3.635, 10.77, 21.496], [0.137, 4.269, 23.085], [7.138, 2.795, 21.693], [1.884, 3.119, 23.508], [1.9, 7.143, 19.882], [3.946, 7.686, 19.25], [8.67, 3.07, 16.46], [5.478, 6.586, 19.84], [8.888, 8.37, 23.51], [7.353, 1.43, 17.825], [5.386, 10.811, 23.453], [6.906, 10.397, 19.347], [0.138, 8.051, 21.692], [7.299, 6.465, 17.795], [5.361, 1.834, 13.138], [8.885, 10.811, 23.457], [3.656, 0.413, 19.313], [8.888, 1.683, 21.982], [3.637, 9.518, 23.081], [8.799, 7.94, 18.284], [1.887, 8.372, 23.511], [5.385, 1.587, 19.817], [5.123, 9.367, 19.783], [7.139, 10.768, 21.497], [3.636, 8.045, 21.695], [3.46, 8.604, 12.816], [3.369, 2.237, 17.762], [2.785, 9.301, 18.435], [1.557, 8.052, 17.325], [0.136, 2.803, 21.69], [2.846, 4.349, 14.278], [7.145, 3.754, 18.895], [7.138, 8.045, 21.694], [8.884, 5.561, 23.454], [0.414, 5.658, 19.43], [10.493, 6.743, 17.715], [8.857, 6.648, 19.856], [5.387, 3.119, 23.507], [3.633, 5.518, 21.501], [10.454, 10.774, 19.33], [5.001, 4.564, 17.804], [7.134, 5.519, 21.499], [3.636, 2.796, 21.693], [5.385, 5.56, 23.457], [3.635, 4.267, 23.084], [8.888, 3.12, 23.51], [1.884, 1.684, 21.979], [8.715, 9.428, 19.689], [5.387, 8.37, 23.507], [7.137, 4.267, 23.082], [1.887, 5.562, 23.464], [1.537, 5.801, 14.204], [5.739, 9.525, 16.565], [5.171, 10.778, 17.732], [0.371, 0.145, 13.279], [7.784, 7.571, 13.146], [8.838, 2.824, 18.351], [1.581, 3.837, 16.23], [4.559, 1.432, 14.678], [3.778, 4.623, 12.599], [9.754, 4.572, 14.18], [3.993, 5.18, 15.584], [2.972, 6.566, 17.705], [2.154, 8.428, 15.556], [4.371, 10.217, 15.277], [8.294, 4.255, 15.059], [5.469, 7.78, 14.732], [4.992, 7.978, 17.266], [9.693, 4.162, 19.005], [7.096, 5.57, 19.475], [0.061, 1.629, 17.791], [7.432, 1.608, 15.85], [3.63, 8.667, 14.561]]}, "run_times": ["melt and quench of 2 cells with the learned potential PET-MAD, 64 runs (166 atoms): 3,446 to 5,649 s each on 4 vCPUs (AMD EPYC).", "r²SCAN relaxation, 128 runs (166 atoms): 92 to 744 s each on 16 vCPUs (AMD EPYC, Intel Xeon).", "HSE06 single point, 4 runs (166 atoms): 446 to 1,304 s each on 16 vCPUs (AMD EPYC, Intel Xeon)."]}